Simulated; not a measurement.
{"material": "amorphous SiO₂/largely crystalline HfO₂ with an oxide layer of 75% Ga and 25% Sm", "family": "dipole layers between amorphous silica and largely crystalline hafnia", "design": {"dopant": "Ga", "codopant": "Sm", "share": 25}, "added_cations_1e14_per_cm2": {"Ga": 5.44, "Sm": 1.81}, "method": "Learned potentials made this structure. NEP89 quenched the two films, and PET-MAD relaxed them, and then, with every mass set to 25 u, melted the middle of the stack at 5000 K, held it at 3200 K for 4.5 ps, cooled it to 1400 K in 9 ps and then to 100 K, and relaxed it. r²SCAN in our DFT code at 500 eV (PAW, Γ point, dipole correction) then relaxed it for up to 12 steps, towards 0.12 eV/Å. Atoms tagged 0 stayed where the potentials put them, and those tagged 2 moved as one body. The undoped stacks' and crystalline oxides' values were calculated beforehand in our DFT code, with the same PAW files. A threshold shift is the vacuum step of a blank, which is the same stack with a layer of HfO₂, less this stack's. The learned potential is poor for open 4f shells, so it melted Y in place of Sm, and only the DFT relaxation tells the two apart. There Sm is trivalent, with its 4f electrons held in the core, so their levels are left out of the gap.", "check_against_measurements": "This method missed its check: for six elements, differences between mean shifts were 0.32 V off, where 0.25 was allowed and predicting no change gives 0.44. That supports a large change's direction, and not its size. The other quantities are unchecked. No measured shift was compared for Ga. No measured shift was compared for Sm.", "limits": "There is no silicon channel, gate metal or fixed charge, and the layer was put at the interface by hand. The potentials have no explicit long-range electrostatics. PET-MAD's energies favour large dipoles more than r²SCAN's do, so it probably exaggerates differences between layers. The slab's free faces can set its gap. The melt's height is fixed by an assumed volume for each oxide, which the added thickness mostly repeats.", "note": "This is one small glass. Its step scatters from glass to glass by 0.6 to 1.2 V, depending on the layer, so only the mean of many is a prediction. A state's shares are as our DFT code divides it among the atoms, and another division would give other shares.", "caution": "Some of these results are doubtful; see the notes after them.", "zero_of_the_shifts": "The blank only adds HfO₂ to HfO₂, which should shift nothing, yet its vacuum step lies 0.26 ± 0.05 V from that of the stack with no layer, for an unknown cause. So the zero of these shifts is unsure by about that much, and those from the blank were mostly more negative than the measured ones. This layer's mean shift is negative from the blank and positive from the stack with no layer, so the calculation doesn't show which way it moves a threshold.", "threshold_shift_of_all_cells_V": {"mean": -0.118, "standard_error": 0.086, "cells": 127, "mean_from_the_stack_with_no_layer": 0.145}, "r2SCAN": {"vacuum_step_hafnia_less_silica_eV": -2.251, "slab_gap_eV": 3.866, "highest_filled_state_shares": {"Si": 0.02, "O": 0.95, "Hf": 0.0, "Ga": 0.01, "Sm": 0.01}, "lowest_empty_state_shares": {"Si": 0.0, "O": 0.4, "Hf": 0.6, "Ga": 0.0, "Sm": 0.0}, "threshold_shift_V": 0.169, "largest_force_left_eV_per_angstrom": 0.092, "dopants": {"Ga": {"effective_coordination_number": 4.02, "oxygen_bond_angstrom": 1.849, "share_of_its_oxygens_on_Si": 0.41, "share_of_its_oxygens_on_Hf": 0.59}, "Sm": {"effective_coordination_number": 4.98, "oxygen_bond_angstrom": 2.297, "share_of_its_oxygens_on_Si": 0.64, "share_of_its_oxygens_on_Hf": 0.45}}, "Si_O_Si_bridges": 39, "oxygens_on_one_Si": 18, "O_O_bonds": 0}, "structure_from_the_learned_potentials": {"cell_angstrom": [10.5, 10.5, 29.0], "elements": "Si Si Si O O Si O Si O O O O O Si O Si O Si O O O Si O O Si O O O O O Si Si Si O Si Si O Si O O O O Si O Si O O O O O Si Si O O O Si Si O O O Si O O Si O O O O O O O O Hf O O O Hf O O O O O O O O O O O Hf Hf O O O O Hf O Hf Hf Hf Hf Hf O O O O Hf O Hf O Hf Hf O O O O Hf O O Hf O Hf Hf Hf O O Hf Hf O Hf Hf O O O O Hf O O O O O O O O O O O Ga O O Ga Ga O O Sm O Sm O O Ga O Ga O Ga O", "tags": "10000010011110101010001000001111110011000001101000111111111011110110100012221221221222211111122111212121121212221121112221122111221221211122122111111111111111111111", "positions_angstrom": [[4.412, 5.004, 11.418], [4.351, 6.326, 8.981], [2.448, 8.462, 8.132], [2.838, 4.144, 6.292], [7.627, 9.33, 5.434], [5.653, 1.527, 7.881], [5.111, 0.801, 9.187], [7.677, 0.293, 6.128], [6.146, 0.677, 6.562], [8.979, 3.125, 12.112], [10.305, 1.132, 19.634], [3.807, 6.18, 10.492], [3.766, 3.558, 11.09], [7.079, 5.138, 6.234], [5.946, 6.496, 14.911], [1.261, 4.443, 6.542], [0.384, 4.728, 12.797], [0.442, 7.311, 6.482], [4.278, 9.527, 11.0], [1.574, 8.473, 6.748], [0.241, 3.421, 5.74], [9.214, 2.897, 6.057], [8.047, 6.286, 12.835], [8.537, 1.519, 5.398], [8.112, 7.9, 6.064], [5.745, 7.101, 8.822], [7.882, 7.853, 7.685], [10.353, 6.924, 7.933], [9.914, 4.535, 10.103], [7.193, 9.774, 10.69], [0.494, 8.187, 10.507], [8.745, 10.122, 10.739], [7.003, 6.303, 11.617], [0.652, 6.564, 10.328], [7.291, 6.694, 8.674], [4.309, 4.074, 6.97], [6.064, 9.607, 13.574], [9.144, 0.671, 18.5], [3.362, 9.729, 8.48], [4.557, 2.524, 7.283], [8.149, 4.062, 5.673], [8.451, 0.153, 7.546], [8.473, 1.536, 8.415], [9.566, 8.847, 10.139], [3.861, 0.012, 9.816], [7.405, 5.312, 7.826], [1.504, 8.684, 9.398], [3.285, 7.091, 8.046], [7.002, 2.208, 8.484], [9.685, 7.836, 5.63], [0.12, 9.699, 13.072], [0.405, 4.511, 14.403], [7.804, 6.612, 10.212], [4.143, 5.308, 12.994], [1.111, 2.855, 11.262], [7.778, 2.83, 13.143], [2.653, 2.381, 11.44], [9.012, 1.011, 9.873], [9.265, 10.249, 12.296], [4.376, 4.826, 8.405], [10.333, 3.833, 11.524], [6.053, 4.989, 11.255], [3.093, 2.145, 13.027], [0.208, 5.608, 9.079], [0.984, 4.418, 8.161], [2.845, 1.135, 10.444], [0.944, 0.539, 13.414], [9.368, 2.627, 7.655], [6.48, 1.98, 12.573], [7.318, 6.586, 5.5], [1.026, 5.926, 5.904], [5.529, 4.662, 6.045], [7.38, 2.558, 16.368], [3.788, 6.291, 21.78], [6.275, 1.045, 23.539], [3.788, 9.79, 21.782], [6.495, 2.698, 19.482], [6.317, 6.291, 21.582], [1.07, 6.287, 21.603], [5.63, 4.51, 19.826], [6.274, 4.542, 23.536], [3.476, 1.037, 23.6], [7.709, 0.67, 19.324], [8.715, 8.039, 23.602], [1.03, 4.538, 23.559], [6.275, 8.047, 23.532], [9.044, 2.784, 21.788], [10.392, 4.504, 20.03], [1.137, 9.635, 19.279], [3.686, 7.982, 18.206], [5.066, 8.03, 19.934], [0.024, 6.177, 17.939], [3.006, 3.019, 17.902], [6.317, 9.798, 21.578], [2.327, 6.288, 23.183], [8.825, 1.312, 17.064], [1.326, 6.215, 19.535], [7.923, 5.846, 14.805], [10.162, 1.036, 22.082], [6.147, 9.822, 19.47], [7.568, 9.789, 23.167], [2.01, 8.997, 17.491], [1.071, 9.789, 21.602], [6.995, 4.571, 16.364], [4.018, 4.397, 15.768], [2.326, 2.787, 23.182], [5.235, 6.593, 17.792], [10.159, 4.536, 22.085], [9.815, 9.685, 18.141], [7.568, 6.289, 23.169], [2.326, 9.788, 23.183], [9.044, 9.787, 21.786], [10.388, 7.954, 19.908], [5.163, 1.1, 19.961], [6.319, 2.787, 21.58], [1.504, 2.895, 19.408], [8.082, 3.291, 18.44], [0.533, 3.59, 17.749], [7.567, 2.785, 23.168], [3.475, 8.038, 23.599], [4.906, 4.541, 22.063], [2.183, 4.484, 16.706], [6.379, 6.38, 19.462], [1.072, 2.782, 21.6], [3.79, 2.79, 21.784], [9.079, 7.644, 18.024], [3.818, 1.199, 17.574], [2.425, 4.596, 19.828], [4.905, 8.042, 22.061], [4.907, 1.04, 22.062], [1.352, 3.266, 14.969], [1.031, 8.04, 23.56], [8.714, 4.535, 23.6], [1.21, 5.683, 15.22], [10.16, 8.039, 22.085], [7.398, 8.323, 18.948], [4.747, 9.778, 17.956], [8.167, 5.927, 18.821], [1.031, 1.04, 23.56], [8.717, 1.035, 23.601], [5.756, 2.184, 17.69], [9.045, 6.288, 21.79], [3.474, 4.54, 23.598], [8.6, 7.176, 16.177], [6.985, 4.078, 13.825], [2.603, 6.29, 17.596], [4.69, 7.042, 13.668], [2.342, 0.847, 19.051], [5.819, 7.394, 12.104], [6.626, 0.702, 13.983], [9.457, 4.552, 18.43], [8.194, 1.833, 14.428], [2.951, 1.032, 15.86], [4.836, 3.277, 13.92], [3.38, 7.837, 14.557], [1.533, 7.879, 15.484], [10.49, 8.825, 14.412], [9.405, 4.442, 14.986], [5.373, 5.482, 16.35], [5.784, 1.752, 15.285], [1.959, 1.546, 14.435], [2.448, 8.0, 19.762], [5.875, 9.288, 11.787], [0.888, 8.704, 11.986]]}, "structure_after_r2SCAN": {"cell_angstrom": [10.5, 10.5, 29.0], "elements": "Si Si Si O O Si O Si O O O O O Si O Si O Si O O O Si O O Si O O O O O Si Si Si O Si Si O Si O O O O Si O Si O O O O O Si Si O O O Si Si O O O Si O O Si O O O O O O O O Hf O O O Hf O O O O O O O O O O O Hf Hf O O O O Hf O Hf Hf Hf Hf Hf O O O O Hf O Hf O Hf Hf O O O O Hf O O Hf O Hf Hf Hf O O Hf Hf O Hf Hf O O O O Hf O O O O O O O O O O O Ga O O Ga Ga O O Sm O Sm O O Ga O Ga O Ga O", "tags": "10000010011110101010001000001111110011000001101000111111111011110110100012221221221222211111122111212121121212221121112221122111221221211122122111111111111111111111", "positions_angstrom": [[4.421, 4.975, 11.374], [4.351, 6.326, 8.981], [2.448, 8.462, 8.132], [2.838, 4.144, 6.292], [7.627, 9.33, 5.434], [5.653, 1.527, 7.881], [5.131, 0.792, 9.19], [7.677, 0.293, 6.128], [6.146, 0.677, 6.562], [9.013, 2.995, 11.912], [10.258, 0.909, 19.416], [3.786, 6.156, 10.481], [3.803, 3.502, 11.083], [7.079, 5.138, 6.234], [5.987, 6.348, 14.789], [1.261, 4.443, 6.542], [0.311, 4.647, 12.711], [0.442, 7.311, 6.482], [4.243, 9.569, 11.018], [1.574, 8.473, 6.748], [0.241, 3.421, 5.74], [9.214, 2.897, 6.057], [8.064, 6.164, 12.747], [8.537, 1.519, 5.398], [8.112, 7.9, 6.064], [5.745, 7.101, 8.822], [7.882, 7.853, 7.685], [10.353, 6.924, 7.933], [9.842, 4.568, 10.02], [7.148, 9.624, 10.484], [0.479, 8.15, 10.47], [8.678, 10.041, 10.617], [7.009, 6.223, 11.546], [0.678, 6.533, 10.303], [7.291, 6.694, 8.674], [4.309, 4.074, 6.97], [6.158, 9.415, 13.446], [9.112, 0.436, 18.28], [3.362, 9.729, 8.48], [4.557, 2.524, 7.283], [8.149, 4.062, 5.673], [8.451, 0.153, 7.546], [8.473, 1.536, 8.415], [9.574, 8.816, 10.038], [3.864, 0.014, 9.787], [7.405, 5.312, 7.826], [1.531, 8.674, 9.418], [3.285, 7.091, 8.046], [7.002, 2.208, 8.484], [9.685, 7.836, 5.63], [-0.052, 9.65, 13.001], [0.373, 4.322, 14.294], [7.833, 6.592, 10.188], [4.17, 5.255, 12.947], [1.13, 2.91, 11.074], [7.834, 2.656, 12.936], [2.624, 2.354, 11.296], [8.984, 0.975, 9.863], [9.083, 10.141, 12.214], [4.376, 4.826, 8.405], [10.312, 3.809, 11.382], [6.055, 4.922, 11.16], [3.01, 1.954, 12.844], [0.199, 5.615, 9.04], [0.984, 4.418, 8.161], [2.794, 1.139, 10.278], [0.763, 0.501, 13.293], [9.368, 2.627, 7.655], [6.579, 1.754, 12.372], [7.318, 6.586, 5.5], [1.026, 5.926, 5.904], [5.529, 4.662, 6.045], [7.451, 2.378, 16.116], [3.731, 6.039, 21.528], [6.218, 0.793, 23.287], [3.731, 9.538, 21.53], [6.484, 2.463, 19.222], [6.26, 6.039, 21.331], [1.013, 6.035, 21.352], [5.612, 4.265, 19.571], [6.217, 4.29, 23.285], [3.419, 0.785, 23.348], [7.674, 0.424, 19.093], [8.658, 7.787, 23.351], [0.973, 4.286, 23.308], [6.218, 7.796, 23.281], [8.988, 2.532, 21.536], [10.351, 4.25, 19.791], [1.118, 9.411, 19.061], [3.652, 7.755, 17.963], [5.019, 7.79, 19.694], [0.001, 5.945, 17.728], [3.014, 2.79, 17.747], [6.26, 9.546, 21.327], [2.27, 6.036, 22.931], [8.806, 1.057, 16.837], [1.321, 5.974, 19.302], [7.931, 5.661, 14.677], [10.105, 0.784, 21.831], [6.105, 9.577, 19.221], [7.511, 9.537, 22.915], [1.966, 8.785, 17.291], [1.015, 9.537, 21.35], [6.991, 4.383, 16.192], [4.033, 4.156, 15.601], [2.27, 2.535, 22.931], [5.203, 6.377, 17.567], [10.102, 4.284, 21.833], [9.784, 9.453, 17.95], [7.511, 6.037, 22.918], [2.27, 9.536, 22.932], [8.987, 9.535, 21.534], [10.354, 7.704, 19.679], [5.117, 0.866, 19.699], [6.262, 2.535, 21.328], [1.473, 2.65, 19.191], [8.092, 3.055, 18.209], [0.541, 3.357, 17.53], [7.51, 2.533, 22.917], [3.418, 7.786, 23.347], [4.849, 4.289, 21.812], [2.215, 4.24, 16.515], [6.342, 6.138, 19.216], [1.015, 2.53, 21.349], [3.733, 2.538, 21.532], [9.064, 7.418, 17.859], [3.839, 0.995, 17.393], [2.386, 4.35, 19.65], [4.848, 7.79, 21.809], [4.85, 0.788, 21.811], [1.344, 3.081, 14.802], [0.974, 7.788, 23.308], [8.657, 4.283, 23.349], [1.203, 5.478, 15.086], [10.104, 7.786, 21.833], [7.347, 8.077, 18.713], [4.712, 9.546, 17.72], [8.143, 5.691, 18.62], [0.974, 0.788, 23.308], [8.66, 0.783, 23.35], [5.754, 1.976, 17.447], [8.988, 6.036, 21.539], [3.417, 4.288, 23.346], [8.666, 6.994, 15.99], [7.045, 3.887, 13.642], [2.586, 6.032, 17.443], [4.737, 6.986, 13.598], [2.312, 0.607, 18.85], [5.819, 7.306, 11.999], [6.823, 0.483, 13.793], [9.451, 4.328, 18.173], [8.317, 1.676, 14.212], [3.007, 0.898, 15.65], [4.849, 3.033, 13.694], [3.429, 7.729, 14.535], [1.412, 7.725, 15.278], [10.277, 8.809, 14.343], [9.396, 4.225, 14.935], [5.368, 5.259, 16.145], [5.916, 1.514, 15.07], [1.926, 1.367, 14.274], [2.421, 7.781, 19.537], [5.878, 9.191, 11.656], [0.781, 8.645, 11.977]]}, "notes_on_the_results": {"known_limit": "Where our DFT code holds a lanthanide's 4f shell in the core, it uses pslibrary's PAW files with an added f projector. That projector was set by agreement with VASP, so a repeat in VASP isn't wholly independent. "}, "run_times": ["melt and quench of 2 cells with the learned potential PET-MAD, 64 runs (164 atoms): 2,119 to 5,181 s each on 4 vCPUs (AMD EPYC, Intel Xeon).", "r²SCAN relaxation in our DFT code, 128 runs (164 atoms): 123 to 855 s each on 16 vCPUs (AMD EPYC, Intel Xeon).", "HSE06 single point in our DFT code, 4 runs (164 atoms): 440 to 937 s each on 16 vCPUs (AMD EPYC, Intel Xeon)."]}